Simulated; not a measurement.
{"formula": "CsCr3O8", "space_group": "Pnma", "property": "a calculation that gave no result", "of": {"calculation": "magnetocrystalline anisotropy", "settings": {"functional": "r2SCAN", "self-consistent": false}}, "method": {"name": "magnetocrystalline anisotropy, for the crystal as relaxed in r²SCAN+U (U = 1 eV on Cr)", "program": "dft"}, "notes": ["The remaining notes are on the crystal's structure and ground state.", "A real form can lie above another if it is made at high pressure or temperature. DFT can also misrank two forms, as r²SCAN puts rutile above anatase, and hcp Co above bcc.", "In our tests on oxides, the gap in r²SCAN with a U missed measured ones by 0.5 eV on average, and was about as often too wide as too narrow.", "r²SCAN+U can choose the wrong magnetic order, or give one to a crystal that really has none."], "structure": {"cell": {"a": 16.205, "b": 5.493, "c": 8.339}, "sites": [["Cs", "4c", 0.22, 0.25, 0.0115], ["Cr", "4c", 0.1083, 0.25, 0.5447], ["Cr", "4c", 0.4193, 0.25, 0.634], ["Cr", "4c", 0.4554, 0.25, 0.2398], ["O", "4c", 0.0165, 0.25, 0.4621], ["O", "4c", 0.1795, 0.25, 0.4131], ["O", "4c", 0.3344, 0.25, 0.7308], ["O", "4c", 0.3934, 0.25, 0.4401], ["O", "8d", 0.0279, -0.0021, 0.1758], ["O", "8d", 0.1198, 0.0008, 0.6581]], "relaxed_in": "r²SCAN+U (U = 1 eV on Cr)", "starting_structure": "a measured one from the Crystallography Open Database"}, "ground_state": {"method": "r²SCAN+U", "program": "dft", "energy_above_hull_meV_per_atom": 6, "magnetic_order": "antiferromagnetic"}, "notes_on_the_results": {"notes": ["The anisotropy is not settled, since the spins' response to spin–orbit coupling comes out unstable. An unstable response may be the method's fault, or the calculated collinear order may be no minimum.", "The remaining notes are on the crystal's structure and ground state.", "The crystal lies 6 meV per atom above another structure of this formula, one built by analogy with a form of RbCr₃O₈, in space group C2/m."]}, "run_times": {"this_calculation": ["r²SCAN single point with force-theorem magnetic anisotropy, stopped by an error, 2 runs (96 atoms, 15 k-points, spin-polarised): 21 to 25 min each on 16 vCPUs (AMD EPYC).", "r²SCAN single point with force-theorem magnetic anisotropy, stopped by an error (96 atoms, 15 k-points, spin-polarised): 15 min on 32 vCPUs (AMD EPYC).", "Together these used 21 vCPU-hours."]}}